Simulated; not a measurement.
{"formula": "BaTiSe3", "space_group": "C222_1", "property": "relaxed structure and formation energy", "method": {"name": "r²SCAN+rVV10", "program": "dft"}, "notes": ["A learned potential took the relaxation's first steps, and DFT finished it. No distortion of lower symmetry was looked for, except any that an order of spins or orbitals brings, so the crystal may be unstable against one.", "The hull is built from a list of measured and predicted phases of these elements, in the same method. Most of those were relaxed by a learned potential and then loosely by DFT, which in a few left the potential's cell as it was.", "In our tests the cohesive energies of 22 transition metals missed by 0.4 eV per atom on average, and a compound carries its elements' errors in proportion.", "A label such as Se1 counts that element's sites, in the structure's order.", "The formation energy is relative to bcc Ba, ω-Ti (lower in r²SCAN+rVV10 than its usual form) and trigonal Se."], "caution": "Some of these results are doubtful; see the notes after them.", "structure": {"cell": {"a": 7.054, "b": 12.184, "c": 6.006}, "sites": [["Ba", "4b", 0, 0.1708, 0.25], ["Ti", "4a", 0.5442, 0, 0], ["Se", "4b", 0, 0.6671, 0.25], ["Se", "8c", 0.2441, 0.0839, 0.7658]], "relaxed_in": "r²SCAN+rVV10", "before_relaxation": {"source": "a calculated one from the Open Quantum Materials Database", "space_group": "C222_1", "cell": {"a": 7.116, "b": 12.28, "c": 6.032}, "sites": [["Ba", "4b", 0, 0.1714, 0.25], ["Ti", "4a", 0.5466, 0, 0], ["Se", "4b", 0, 0.6663, 0.25], ["Se", "8c", 0.2446, 0.0833, 0.768]]}}, "values": {"formation_energy_eV_per_atom": -1.776, "energy_above_hull_meV_per_atom": 0, "cohesive_energy_eV_per_atom": 4.83, "band_gap_eV": 0.0, "states_at_fermi_level_per_eV_per_atom": 0.05, "unenhanced_sommerfeld_coefficient_mJ_per_K2_per_mol_of_atoms": 0.13, "density_g_per_cm3": 5.43, "volume_Å3_per_atom": 25.81, "magnetic_order": "none", "dimensions_of_bonding": 3, "is_polar": false, "nearest_neighbours_Å": {"Ti–Se": 2.41, "Ba–Se": 3.49}, "neighbours": {"Ba": "12 Se at 3.49 to 3.70 Å [BaSe₁₂ anticuboctahedron]", "Ti": "6 Se (2 at 2.41, 2 at 2.55 and 2 at 2.74 Å) and 2 Ti at 3.07 Å [TiSe₆ octahedron, uneven bonds, angles 79 to 104°]", "Se1": "2 Ti at 2.55 Å (74° apart) and 4 Ba (2 at 3.53 and 2 at 3.59 Å)", "Se2": "2 Ti at 2.41 and 2.74 Å (73° apart) and 4 Ba at 3.49 to 3.70 Å"}, "lowest_mixture_of_other_formulas": [{"formula": "Ba2TiSe4", "space_group": "P2_1/m", "share_of_atoms": 0.7, "formation_energy_eV_per_atom": -1.971, "structure_is_from": "Alexandria"}, {"formula": "TiSe2", "space_group": "P-3m1", "share_of_atoms": 0.3, "formation_energy_eV_per_atom": -1.304, "structure_is_from": "the Materials Project"}], "energy_above_that_mixture_meV_per_atom": -5}, "measured": ["Measured on BaTiSe3 (P31c): band gap 0.2 eV (lowest absorption edge in polarised infrared transmission)."], "notes_on_the_results": {"notes": ["The states at the Fermi level are averaged over about 0.1 eV. Its bands overlap so little that this average may be what gives it most of them, so they and the Sommerfeld coefficient are only rough.", "In a separate calculation of its elastic constants at 0 K, a strain lowered the structure's energy, so it came out mechanically unstable. These values are for it undistorted.", "Through its 12 Se, Ba shares faces with 8 Ba and 6 Ti, and corners with 6 Ba and 6 Ti. Through its 6 Se, Ti shares faces with 6 Ba and 2 Ti, and corners with 6 Ba.", "Another structure of this formula, one from the Materials Project in space group P6_3/mmc, lies 10 meV per atom above the crystal.", "No lower state came from starting with parallel spins.", "It has no gap, as the valence and conduction bands overlap, by at least 0.10 eV.", "Its bands, in r²SCAN+rVV10, touch or overlap only slightly, and that functional can close a real gap."], "on_the_method": {"known_error": "On compounds with a large volume per atom in our tests, it missed measured formation enthalpies by 0.06 eV per atom and volumes by 1.7% on average. Its competing phases and elements may have used any of our builds. Put on one zero, their energies agreed within 0.13 meV per atom in nine of ten, but about one magnetic run in fifty ended in another state."}}, "run_times": {"relaxation_and_ground_state": ["The learned potential PET-MAD, first guess at the structure, which DFT may not use (10 atoms): 14 s on 4 vCPUs (AMD EPYC).", "r²SCAN+rVV10 single point, 5 runs (10 atoms): from 24 s (32 k-points, spin-polarised) to 77 s (120 k-points, spin-polarised, light settings) on 4 vCPUs (Intel Xeon), summing to 3.6 min.", "r²SCAN+rVV10 single point (10 atoms, 336 k-points): 11 s on 16 vCPUs (AMD EPYC).", "r²SCAN+rVV10 relaxation (10 atoms, 80 k-points, 6 steps): 10 s on 16 vCPUs (AMD EPYC).", "r²SCAN+rVV10 single point with band energies, 4 runs (10 atoms, 192 k-points): from 10 s (bands at 49 k-points) to 71 s (bands at 455 k-points) on 16 vCPUs, summing to 2.2 min.", "Together these used 56 vCPU-minutes."]}}